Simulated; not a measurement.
{"formula": "Ti2VCuN", "space_group": "P4/mmm", "property": "magnetic ground state among collinear orders", "method": {"name": "r²SCAN", "program": "dft", "known_error": "On metals of V to Ni other than oxides and halides in our tests, it told rightly whether a magnet has a net moment or is an antiferromagnet in 82 of 96, made strong magnets' net moments 14% too large on average, and gave moments to 13 of 22 that have no magnetic order. Its competing phases and elements may have used any of our builds. Put on one zero, their energies agreed within 0.13 meV per atom in nine of ten, but about one magnetic run in fifty ended in another state."}, "notes": ["The moments are spins alone, and a site's is that within a sphere whose radius is about 0.4 of its atom's shortest bond.", "Plain r²SCAN's moments in the antiferromagnetic metals that we tested were about right where the measured ones are large, but 1 to 2 μB too high where those are about 2 μB or less. Plain r²SCAN also gives moments, small or large, to many metals that have no magnetic order."], "caution": "Some of these results are doubtful; see the notes after them.", "values": {"magnetic_order": "antiferromagnetic", "kind_of_order_is_decided_in_this_method": true, "net_moment_μB_per_formula_unit": 0.0, "site_moments_μB": {"V": [1.18, -1.18]}, "list_of_orders": [{"order": "the ground state's order (spins opposed in all of the V–V pairs at 3.85 Å and none at 4.09 Å)", "energy_meV_per_magnetic_atom": -93}, {"order": "spins opposed in all of the V–V pairs at 3.85 Å and 1/4 at 4.09 Å", "energy_meV_per_magnetic_atom": -87}, {"order": "spins opposed in all of the V–V pairs at 3.85 Å and half at 4.09 Å", "energy_meV_per_magnetic_atom": -74}, {"order": "spins opposed in all of the V–V pairs at 3.85 Å and all at 4.09 Å", "energy_meV_per_magnetic_atom": -10.4}, {"order": "parallel spins (0.8 μB on V)", "energy_meV_per_magnetic_atom": 0}]}, "structure": {"cell": {"a": 4.073, "c": 3.896}, "sites": [["Ti", "2e", 0, 0.5, 0.5], ["V", "1a", 0, 0, 0], ["Cu", "1c", 0.5, 0.5, 0], ["N", "1b", 0, 0, 0.5]], "relaxed_in": "r²SCAN", "starting_structure": "a calculated one from the Alexandria database"}, "ground_state": {"method": "r²SCAN", "program": "dft", "energy_above_hull_meV_per_atom": 65}, "notes_on_the_results": {"notes": ["By their coarse meshes of k-points, the list's energies can be several meV off.", "Spins are opposed in all of the V–V pairs at 3.90 Å and in none at 4.07 Å. The spins form alternating (001) layers, 3.9 Å apart. The pairs that N bridges at over 140° are V–N–V at 3.90 Å (180°), all opposed.", "This is the lowest state found from eight collinear starts. The list's distances and energies, per V, are from rougher runs with fewer k-points, on the structure relaxed from parallel spins. With the two compared states relaxed and with the full k-points, this state lies 102 meV per V below parallel spins. The list leaves out further states, from +9.9 up."]}}